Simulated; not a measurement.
{"formula": "ZnAl2O4", "space_group": "Fd-3m", "property": "the optical frequencies, with the atoms that move in each", "method": {"name": "lattice dynamics at Γ, starting from the crystal as relaxed in r²SCANh", "program": "our DFT code", "run_in": "r²SCANh", "as_run": ["Our DFT code calculated the vibrations at Γ by perturbation theory in r²SCANh, for the relaxed crystal."], "in_general": "The harmonic frequencies at the zone centre of the primitive cell are calculated in the ground state's own method and magnetic order, for a metal or an insulator. They leave out the longitudinal shift, anharmonicity and the rest of the zone, so they can't show that a crystal is stable. Against 15 or more crystals' measurements, r²SCAN's and HSE06's highest frequency was typically 2 or 3% off, more if soft. Our DFT code gives the force constants, or VASP the forces on displaced atoms, from which our own scripts take them. The scripts impose the crystal's symmetry and the acoustic sum rule, and find the modes."}, "notes": ["Our DFT code calculated the vibrations at Γ by perturbation theory in r²SCANh, for the relaxed crystal."], "structure": {"origin_choice": 2, "cell": {"a": 8.058}, "sites": [["Zn", "8a", 0.125, 0.125, 0.125], ["Al", "16d", 0.5, 0.5, 0.5], ["O", "32e", 0.2642, 0.2642, 0.2642]], "relaxed_in": "r²SCANh", "starting_structure": "a measured one from the Crystallography Open Database"}, "values": {"lowest_optical_vibration_at_Γ_in_cm⁻¹": 197, "highest_vibration_at_Γ_without_the_longitudinal_shift_in_cm⁻¹": 793}, "notes_on_the_results": {"notes": ["Optical vibrations at Γ in cm⁻¹, each with the element that has the largest share of its kinetic energy: 197 (×3, 94% Zn), 224 (×3, 56% Zn), 261 (×3, 80% Al), 365 (×3, 100% O), 402 (×2, 100% Al), 427 (×2, 100% O), 476 (×3, 80% O), 488 (×3, 62% Al), 515 (×3, 95% O), 556 (×3, 50% O), 613 (×2, 100% O), 666 (×3, 58% O), 671 (×3, 99% O), 678 (100% Al), 781 (100% O), 793 (100% O). In a polar crystal these are the transverse frequencies.", "Each element's frequency in cm⁻¹, if one of its atoms moved in every primitive cell, all in step, with the other atoms held, as a root mean square over sites and directions: Zn 231, Al 460 and O 538. The root mean square of all the frequencies at Γ, with the three acoustic ones as zero, is 483 cm⁻¹."]}, "run_times": {"this_calculation": ["Our DFT code, r²SCANh DFPT Γ-point phonons with their ground state (14 atoms, 4×4×4 k-mesh): 4.5 min on 16 vCPUs (AMD EPYC)."]}}